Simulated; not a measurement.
{"formula": "CrPtGa", "space_group": "Cm", "property": "Bader charges", "method": {"name": "r²SCAN, with Bader's analysis of the density", "program": "our DFT code", "known_error": "In our tests on over 100 crystals, our DFT code's and VASP's mean charges of an element differed by 0.01 e in the median, and by about 0.3 e at most, in perchlorates, where our DFT code's match a calculation with all the electrons."}, "notes": ["Sites are numbered by element in the order of the structure's list, and are given only where an element's atoms differ by 0.05 e or more.", "A Bader charge is not an oxidation state: in a salt it's usually smaller, and in an alloy it also counts how the atoms share the space.", "Our own script averages the atoms' charges, and gives any maximum of the density on a bond between two like atoms of a non-metal or metalloid to those atoms.", "Electrons between the atoms, as in an electride, count as an atom's unless the density has a maximum there.", "The values leave out spin–orbit coupling.", "The remaining notes are on the crystal's structure and ground state.", "r²SCAN puts the magnetic metals Cr, Fe and Co too low in energy beside many of their compounds, so one that has been made can seem unstable, most of all where that element is among its competing phases.", "r²SCAN can give a metal moments that are too large, or that the real one lacks, and can choose the wrong order.", "r²SCAN's large moments on Cr made several metals' volumes over 5% too large in our tests."], "caution": "The crystal's structure or ground state is in some doubt; see the notes after the results.", "values": {"mean_charges_e": {"Cr": 0.72, "Pt": -1.15, "Ga": 0.43}, "charges_of_unlike_sites_e": {"Cr1": 0.69, "Cr2": 0.74, "Ga1": 0.35, "Ga2": 0.51}, "mean_basin_volumes_Å3": {"Cr": 11.2, "Pt": 20.0, "Ga": 12.5}}, "structure": {"cell": {"a": 8.408, "b": 3.877, "c": 5.515, "beta": 103.09}, "sites": [["Cr", "2a", 0, 0, 0], ["Cr", "2a", 0.323, 0, 0.1548], ["Pt", "2a", 0.3501, 0, 0.672], ["Pt", "2a", 0.655, 0, 0.3348], ["Ga", "2a", 0.674, 0, 0.8311], ["Ga", "2a", 0.9855, 0, 0.474]], "relaxed_in": "r²SCAN", "starting_structure": "a calculated one from the Alexandria database"}, "ground_state": {"method": "r²SCAN", "program": "our DFT code", "energy_above_hull_meV_per_atom": 112, "magnetic_order": "ferrimagnetic"}, "notes_on_the_results": {"notes": ["The remaining notes are on the crystal's structure and ground state.", "The crystal lies 112 meV per atom above another structure of this formula, one built by analogy with a form of MnPtGa, in space group P6_3/mmc."]}, "run_times": {"this_property": ["Our DFT code, r²SCAN single point with Bader charges (6 atoms, 1,152 k-points, spin-polarised): 80 s on 16 vCPUs (Intel Xeon)."]}}